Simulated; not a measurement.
{"formula": "V2Mo5Cr", "space_group": "Pbam", "property": "Bader charges", "method": {"name": "r²SCAN, with Bader's analysis of the density", "program": "our DFT code", "known_error": "In our tests on over 100 crystals, our DFT code's and VASP's mean charges of an element differed by 0.01 e in the median, and by about 0.3 e at most, in perchlorates, where our DFT code's match a calculation with all the electrons."}, "notes": ["Sites are numbered by element in the order of the structure's list, and are given only where an element's atoms differ by 0.05 e or more.", "A Bader charge is not an oxidation state: in a salt it's usually smaller, and in an alloy it also counts how the atoms share the space.", "Our own script averages the atoms' charges, and gives any maximum of the density on a bond between two like atoms of a non-metal or metalloid to those atoms.", "Electrons between the atoms, as in an electride, count as an atom's unless the density has a maximum there.", "The remaining notes are on the crystal's structure and ground state.", "r²SCAN puts the magnetic metals Cr, Fe and Co too low in energy beside many of their compounds, so one that has been made can seem unstable, most of all where that element is among its competing phases.", "r²SCAN can give a metal moments that are too large, or that the real one lacks, and can choose the wrong order."], "structure": {"cell": {"a": 6.149, "b": 12.307, "c": 3.086}, "sites": [["V", "4g", 0.2482, 0.1243, 0], ["Mo", "2b", 0, 0, 0.5], ["Mo", "4g", 0.2428, 0.3773, 0], ["Mo", "4h", 0.0048, 0.7485, 0.5], ["Cr", "2d", 0, 0.5, 0.5]], "relaxed_in": "r²SCAN", "starting_structure": "a calculated one from the Alexandria database"}, "values": {"mean_charges_e": {"V": 0.71, "Mo": -0.28, "Cr": 0.01}, "charges_of_unlike_sites_e": {"Mo1": -0.37, "Mo2": -0.2, "Mo3": -0.33}, "mean_basin_volumes_Å3": {"V": 10.9, "Mo": 16.4, "Cr": 12.9}}, "ground_state": {"method": "r²SCAN", "program": "our DFT code", "energy_above_hull_meV_per_atom": 71, "magnetic_order": "antiferromagnetic"}, "run_times": {"this_property": ["Our DFT code, r²SCAN single point with Bader charges (16 atoms, 360 k-points, spin-polarised): 3.1 min on 16 vCPUs (Intel Xeon)."]}}